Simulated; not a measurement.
{"material": "amorphous Ti₀.₆Ga₀.₄O₁.₈ on 4H-SiC", "family": "amorphous insulators on GaN and silicon carbide", "design": {"channel": "4H-SiC", "host": "Ti", "guest": "Ga", "share": 0.4, "nitrogen": 0}, "what": "band alignment of amorphous Ti₀.₆Ga₀.₄O₁.₈ on 4H-SiC(0001)", "method": "The line-up is the mean of 10 stacks in r²SCAN, and the insulator's edges are the median of 6 vibrating cells in dielectric-dependent PBE0. All were quenched with the learned potential PET-MAD. The channel's edges are HSE06's, with spin–orbit coupling. The code is our DFT code, but for the channel's lattice and spin–orbit shift and the permittivity, which are VASP's. The interfaces are abrupt, with no interlayer. A stack has a gap if r²SCAN gives it over 0.3 eV at its one k-point. The others are averaged in, and the barriers are unsound if they are the majority. The optical permittivity is from r²SCAN in VASP.", "check_against_measurements": {"summary": "Barriers for holes were compared with 18 photoemission values from three groups, mostly of simple oxides on GaN. A change of insulator within one group's values was 0.63 eV off, against 1.03 eV for predicting no change, but among the metal oxides alone it was hardly better than predicting no change. Barriers for electrons failed the same check (1.6 eV off, no better than no change), and oxynitrides, the interface's own dipole and the other properties are unchecked.", "properties": {"barrier for holes": {"bar": "missed, with an error in a change of 0.63 eV, where 0.5 was allowed and predicting no change gives 1.03", "least_change_taken_as_resolved": "0.65 eV"}}, "failed": {"barrier for electrons": "an error in a change of 1.63 eV, against a bar of 0.50 and 1.60 for predicting no change"}}, "known_limit": "Against 12 measured cases on GaN and SiC, ten of this method's conduction edges were within about 0.8 eV, as often high as low. MgO's was about 3 eV too low, and that of an oxide of Al and Ti 1.5 eV too high. So a change in the barrier for electrons between insulators was no better than predicting none.", "caveats": ["By our own rule, a cell is partly crystallised if its cations' strongest Bragg peak is over half a perfect crystal's. Glassy ones have 0.15 to 0.4 of it, and some lie between.", "The hybrid's gaps of these glasses can miss those of real films by about 2 eV either way. Silica's is 9.9 eV against a measured 8.9 (Afanas'ev and Stesmans, 2000), and MgO's barriers on GaN are 2.3 eV for holes and 0.1 for electrons, against a measured 1.2 and 2.8 (Supardan and colleagues, 2019)."], "percent_of_stacks_with_a_gap": 100.0, "channel_gap_ev": 3.137, "values": {"electron_barrier_ev": -0.043, "hole_barrier_ev": 2.063, "insulator_gap_ev": 5.157, "density_g_cm3": 3.787, "optical_permittivity": 4.016}, "standard_errors_of_sampling": {"electron_barrier_ev": 0.085, "hole_barrier_ev": 0.086, "insulator_gap_ev": 0.148, "density_g_cm3": 0.062, "optical_permittivity": 0.087}, "partly_crystallised_but_counted_with_the_rest": {"stacks": "0 of 10", "cells_of_the_glass": "0 of 6"}, "definitions": "The barrier for holes is the channel's valence edge less the insulator's, and that for electrons is the insulator's conduction edge less the channel's. By our own rule, the glass's valence edge passes over one filled level for every 20 anions, which in oxides usually puts it 0.2 to 0.7 eV under the highest, and with nitrogen can put it further. Its conduction edge passes over up to as many empty levels that are spread over fewer than ten atoms.", "run_times": ["r²SCAN and HSE06 on the channel's crystal in our DFT code (8 atoms): 8 s on 16 vCPUs (Intel Xeon).", "melt, quench and vibrations of the glass with PET-MAD, 6 runs (112 atoms): 2,426 to 2,593 s each on 4 vCPUs (AMD EPYC).", "r²SCAN relaxation of the glass in our DFT code, 6 runs (112 atoms): 169 to 519 s each on 16 vCPUs (AMD EPYC).", "levels of the glass in our DFT code, once with HSE06 and twice with dielectric-dependent PBE0, 6 runs (112 atoms): 354 to 638 s each on 16 vCPUs (AMD EPYC).", "melt and quench of the insulator on the channel with PET-MAD, 10 runs (278 atoms): 991 to 1,732 s each on 16 vCPUs (AMD EPYC, Intel Xeon).", "r²SCAN relaxation of the stack in our DFT code, 10 runs (374 atoms): 245 to 573 s each on 16 vCPUs (Intel Xeon)."]}